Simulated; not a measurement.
{"formula": "NiAuGa", "space_group": "Cmcm", "property": "optical response and colour of a metal", "method": {"name": "r²SCAN", "program": "dft", "known_error": "In our tests on 21 metals, its reflectance near 633 nm missed the measured one by 4 percentage points in the median, but by 19 to 28 in copper, TiN and AuAl₂, and in an earlier test by 38 in VN."}, "notes": ["The spectrum is that of independent particles, without local fields or spin–orbit coupling. The free electrons' damping isn't calculated, but taken as 0.1 eV. The transitions between bands are smeared by 0.1 eV, and their lifetimes, which would smooth peaks and dips, are left out.", "A reflectance is a flat surface's at normal incidence, and the colour is that of its mirror reflection in daylight. They and ε are means over polarisations. The film is free-standing and has that mean ε, and the sunlight is AM1.5G. The sphere is far smaller than the wavelength, and a value for a range is a mean over photon energy.", "r²SCAN puts the filled d bands of Au too high, so any transitions from them begin too low, in a true metal by some tenths of an eV.", "The lowest plasmon is taken as the first energy at which ε₁ rises through zero with an ε₂ under 2, or under 5 if that zero is sharp. The strongest peak of energy loss can lie far higher. Over 8 eV ε₁ often grazes zero, so the plasmon can be many eV wide, and another zero could have counted. Its energy hasn't been tested against measurement."], "structure": {"cell": {"a": 2.817, "b": 15.839, "c": 3.913}, "sites": [["Ni", "4c", 0, 0.0526, 0.25], ["Au", "4c", 0, 0.6976, 0.25], ["Ga", "4c", 0, 0.421, 0.25]], "relaxed_in": "r²SCAN", "starting_structure": "a calculated one from the Alexandria database"}, "values": {"unscreened_plasma_energy_of_free_electrons_eV": 5.52, "least_unscreened_plasma_energy_over_polarisations_eV": 4.74, "polarisation_of_plasmon_and_onset": "along a", "lowest_plasmon_eV": 13.01, "interband_onset_eV": null, "reflectance_percent": {"450 nm": 50, "550 nm": 51, "633 nm": 54, "650 nm": 55}, "permittivity_at_633_nm": {"ε1": -3.9, "ε2": 14}, "interband_ε2": {"0.5 eV": 50, "0.75 eV": 44, "1 eV": 55, "1.25 eV": 22, "1.5 eV": 17, "2 eV": 14, "3 eV": 10, "5 eV": 8.0}, "plasmonic_quality_−ε1/ε2_at_633_nm": 0.28, "colour_CIELAB": {"L*": 77, "a*": 1, "b*": 1, "C*": 2}, "sunlight_absorbed_by_an_opaque_piece_percent": 37, "daylight_through_a_10_nm_film_percent": 30, "width_of_hyperbolic_range_eV": 0.0, "absorption_of_a_small_sphere_in_water_um2_per_um3": {"400 to 700 nm": 20, "700 to 1350 nm": 5.4}, "mean_interband_ε2_from_800_to_2500_nm": 37}, "ground_state": {"method": "r²SCAN", "program": "dft", "energy_above_hull_meV_per_atom": 46, "magnetic_order": "none"}, "notes_on_the_results": {"notes": ["The free electrons' plasma energy is 5.52 eV (5.9 along a, 4.7 along b and 5.8 along c). The plasmon is given for light polarised along a, where the crystal conducts best. That polarisation's ε₁ first rises through zero at 3.58 eV, but with an ε₂ of 9.4 that is too damped to count as a plasmon. The lowest zero that is sharp, or has little loss, is the plasmon at 13.01 eV.", "Up to 8 eV, the mean ε₂ of the transitions between bands has a local peak of 60 at 0.9 eV. For light polarised along a, the ε₂ of the transitions between bands is already over 1 at 0.3 eV, the lowest energy that is looked at, so no onset is given. A clear window, in which it stays under 1 just above the plasmon, is looked for only where the plasmon lies under 5 eV.", "At 633 nm, by axis, ε is −5.9 + 13i along a, −6.5 + 17i along b and 0.65 + 12i along c. Depending on the polarisation, it reflects 58% along a, 60% along b and 44% along c, a contrast of 16 points.", "The absorption of a small sphere of it in water has no strong, clear peak between 0.5 and 5 eV, but rises to 63 μm² per μm³ by 5 eV. The sphere's plasmon needs ε₁ near −3.5 and a small ε₂.", "From 1.93 eV to 3.72 eV, ε₁ is negative for one polarisation and positive for another, and that is the widest of several such stretches. But to count as hyperbolic it has to be larger in size than ε₂ in both, and no such range is 0.05 eV wide. Within that stretch it comes nearest at 3.12 eV, where ε is −0.30 + 11i along a, −3.0 + 8.7i along b and 2.7 + 12i along c."]}, "run_times": {"this_property": ["r²SCAN single point with independent-particle optics (6 atoms, 640 k-points, 320-point k-mesh for the optics, 90 bands, k·p interpolation between the k-points): 59 s on 4 vCPUs (Intel Xeon)."]}}